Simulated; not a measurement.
{"formula": "Bi2CuNbO6", "space_group": "P2_1/c", "property": "spin–orbit splittings at the band edges", "method": {"name": "r²SCAN with spin–orbit coupling", "program": "dft", "known_error": "In our tests on 11 semiconductors with no atom heavier than tellurium, r²SCAN's split-off energies were typically 5% under the measured ones (in Carrier and Wei, arXiv:cond-mat/0403409), while its gaps are usually too narrow, and its spin splittings have had only one test against measurement (Sakano et al., arXiv:1205.3005)."}, "notes": ["The bands, and so the gap, were made self-consistent with spin–orbit coupling, with no atom moved.", "The crystal has an inversion, which with time reversal keeps every level twofold, so no band's spins are split.", "Coordinates of k are in the reciprocal axes of the conventional cell.", "The remaining notes are on the crystal's structure and ground state.", "r²SCAN binds monovalent Cu in oxides too weakly against divalent Cu and the metal, by about 0.1 eV for each Cu atom in our test against measurement. So it makes Cu₂O unstable against CuO and Cu, though the real one is stable.", "r²SCAN puts Cu's and Ag's filled d levels too high, so such a compound's gap is typically 0.8 to 1.5 eV too narrow, and can close.", "With spin–orbit coupling a gap in r²SCAN is usually too narrow, so it needn't be nearer the real one than the gap without."], "values": {"r²SCAN_gap_without_the_coupling_eV": 1.45, "r²SCAN_gap_with_the_coupling_eV": 1.22, "valence_top_at": "zone-boundary point k = (0.5, 0, 0)", "conduction_bottom_at": "zone-boundary point k = (0.5, 0, 0)", "valence_spin_splitting_meV": 0, "valence_spin_splitting_coefficient_α_eV_Å": 0, "conduction_spin_splitting_meV": 0, "conduction_spin_splitting_coefficient_α_eV_Å": 0}, "structure": {"cell": {"a": 5.682, "b": 4.978, "c": 11.25, "beta": 118.81}, "sites": [["Bi", "4e", 0.2034, 0.0383, 0.7064], ["Cu", "2a", 0, 0, 0], ["Nb", "2d", 0.5, 0, 0.5], ["O", "4e", 0.171, 0.2192, 0.4557], ["O", "4e", 0.2609, 0.7296, 0.847], ["O", "4e", 0.4231, 0.7133, 0.1315]], "relaxed_in": "r²SCAN", "starting_structure": "a calculated one from the Alexandria database"}, "ground_state": {"method": "r²SCAN", "program": "dft", "energy_above_hull_meV_per_atom": 98, "magnetic_order": "none"}, "notes_on_the_results": {"notes": ["Without the coupling, neither edge is a threefold level that lies clear of the other bands, so no split-off energy is given."]}, "run_times": {"this_property": ["r²SCAN+SOC single point with band energies (20 atoms, 36 k-points, with a search for the band edges over many further k-points): 15 s on 16 vCPUs (AMD EPYC)."]}}